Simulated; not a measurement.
{"formula": "LaNi2GaSi", "space_group": "P4/nmm", "property": "relaxed structure and formation energy", "method": {"name": "r²SCAN", "program": "dft", "known_error": "On alloys and other crystals with few anions or none in our tests, it missed measured formation enthalpies by 0.05 eV per atom and volumes by 1.5% on average. Its competing phases and elements may have used any of our builds. Put on one zero, their energies agreed within 0.13 meV per atom in nine of ten, but about one magnetic run in fifty ended in another state."}, "notes": ["A learned potential took the relaxation's first steps, and DFT finished it. No distortion of lower symmetry was looked for, except any that an order of spins or orbitals brings, so the crystal may be unstable against one.", "The hull is built from a list of measured and predicted phases of these elements, in the same method. Most of those were relaxed by a learned potential and then loosely by DFT, which in a few left the potential's cell as it was.", "In our tests the cohesive energies of 22 transition metals missed by 0.4 eV per atom on average, and a compound carries its elements' errors in proportion.", "The states at the Fermi level are averaged over about 0.1 eV.", "A label such as Ni1 counts that element's sites, in the structure's order.", "Our list of phases has no other structure of this formula, so none was compared."], "values": {"formation_energy_eV_per_atom": -0.693, "energy_above_hull_meV_per_atom": 13, "cohesive_energy_eV_per_atom": 4.84, "band_gap_eV": 0.0, "states_at_fermi_level_per_eV_per_atom": 0.78, "unenhanced_sommerfeld_coefficient_mJ_per_K2_per_mol_of_atoms": 1.84, "density_g_per_cm3": 7.06, "volume_Å3_per_atom": 16.67, "magnetic_order": "none", "dimensions_of_bonding": 3, "is_polar": false, "nearest_neighbours_Å": {"Ni–Si": 2.35, "Ni–Ga": 2.48, "La–Ni": 3.13}, "neighbours": {"La": "8 Ni (4 at 3.13 and 4 at 3.16 Å), 4 Si at 3.18 Å and 4 Ga at 3.23 Å [1 more Si at 3.53 Å]", "Ni1": "4 Si at 2.36 Å, 4 Ni at 2.92 Å and 4 La at 3.16 Å", "Ni2": "1 Si at 2.35 Å, 4 Ga at 2.48 Å and 4 La at 3.13 Å", "Ga": "4 Ni at 2.48 Å, 4 Ga at 2.92 Å and 4 La at 3.23 Å [distorted cuboctahedron]", "Si": "5 Ni (1 at 2.35 and 4 at 2.36 Å) and 4 La at 3.18 Å [1 more La at 3.53 Å]"}, "shortest_distances_of_other_pairs_Å": {"Si–Si": 3.71}, "lowest_mixture_of_other_formulas": [{"formula": "LaNi5Si3", "space_group": "Cmcm", "share_of_atoms": 0.6, "formation_energy_eV_per_atom": -0.698, "structure_is_from": "Alexandria"}, {"formula": "LaGa2", "space_group": "P6/mmm", "share_of_atoms": 0.2, "formation_energy_eV_per_atom": -0.819, "structure_is_from": "the Materials Project"}, {"formula": "LaNiGa", "space_group": "P2_1/c", "share_of_atoms": 0.2, "formation_energy_eV_per_atom": -0.615, "structure_is_from": "the Materials Project"}], "energy_above_that_mixture_meV_per_atom": 13}, "structure": {"origin_choice": 2, "cell": {"a": 4.135, "c": 9.748}, "sites": [["La", "2c", 0.25, 0.25, 0.2452], ["Ni", "2a", 0.75, 0.25, 0], ["Ni", "2c", 0.25, 0.25, 0.6414], ["Ga", "2b", 0.75, 0.25, 0.5], ["Si", "2c", 0.25, 0.25, 0.8828]], "relaxed_in": "r²SCAN", "before_relaxation": {"source": "a guess, made by putting other elements into a known structure and scaling its cell", "space_group": "P4/nmm", "origin_choice": 2, "cell": {"a": 4.12, "c": 9.72}, "sites": [["La", "2c", 0.25, 0.25, 0.2516], ["Ni", "2a", 0.75, 0.25, 0], ["Ni", "2c", 0.25, 0.25, 0.6423], ["Ga", "2b", 0.75, 0.25, 0.5], ["Si", "2c", 0.25, 0.25, 0.8767]]}}, "notes_on_the_results": {"notes": ["The formation energy is relative to double hcp La, ferromagnetic fcc Ni, α-Ga and diamond Si.", "No lower state came from starting with parallel or opposed spins. The first, coarse run had moments, which died in the relaxation."]}, "run_times": {"relaxation_and_ground_state": ["The learned potential PET-OMat, first guess at the structure, which DFT may not use (10 atoms): 8 s on 4 vCPUs (AMD EPYC).", "r²SCAN single point, 15 runs: from 8 s (10 atoms, 196 k-points, light settings) to 35 s (20 atoms, 98 k-points, spin-polarised, light settings) on 4 vCPUs (AMD EPYC), summing to 4.7 min.", "r²SCAN single point, 2 runs (20 atoms, spin-polarised, light settings): 16 s (100 k-points) and 23 s (108 k-points) on 16 vCPUs (AMD EPYC).", "r²SCAN relaxation, 2 runs (10 atoms, 256 k-points, spin-polarised, 4 steps): 12 s each on 16 vCPUs (AMD EPYC).", "r²SCAN single point with band energies (10 atoms, 256 k-points, bands at 144 k-points): 9 s on 16 vCPUs (AMD EPYC).", "Together these used 39 vCPU-minutes."]}}